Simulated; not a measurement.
{"formula": "BaZrO3", "space_group": "Pm-3m", "property": "large polarons", "method": {"name": "r²SCAN, by Fröhlich's model and Feynman's solution of it, from the band masses, the Born charges and the vibrations at Γ", "program": "dft", "known_error": "In our tests on six simple semiconductors and halides, the electrons' coupling lay within 20% of the value that follows from measurements in five (listed by Devreese, arXiv:cond-mat/0004497) and was half of it in CuCl (whose measured phonon we took from memory), and holes, edges of d or f bands and compounds of Pb, Bi or Po weren't tested."}, "notes": ["Masses are in electron masses, at the polar phonons' energy from each band edge, and α is the Fröhlich coupling. The model leaves out short-range forces, which can trap a carrier whatever its α.", "The remaining notes are on the crystal's structure and ground state.", "The gap in r²SCAN is typically 20 to 30% too narrow, by our tests."], "caution": "Some of these results are doubtful; see the notes after them.", "values": {"electron_frohlich_coupling": 2.28, "electron_polaron_binding_meV": 163, "electron_polaron_mass_m_e": 0.91, "hole_frohlich_coupling": 4.01, "hole_polaron_binding_meV": 295, "hole_polaron_mass_m_e": 5.4, "mean_longitudinal_polar_phonon_meV": 69}, "structure": {"cell": {"a": 4.205}, "sites": [["Ba", "1a", 0, 0, 0], ["Zr", "1b", 0.5, 0.5, 0.5], ["O", "3c", 0, 0.5, 0.5]], "relaxed_in": "r²SCAN", "starting_structure": "a measured one from the Crystallography Open Database"}, "ground_state": {"method": "r²SCAN", "program": "dft", "energy_above_hull_meV_per_atom": 0, "magnetic_order": "none"}, "notes_on_the_results": {"notes": ["ε∞ is 4.48 and ε₀ is 54.3, and 1/ε∞ − 1/ε₀, as a mean over directions, is 0.205. The longitudinal polar modes that screen most lie between 47 and 86 meV.", "Electrons, at Γ: the conductivity mass is 0.56, and α uses ⟨√m⟩² = 0.61, over 3 bands. Summed over the polar modes, α is 2.28, and with a mean phonon of 69 meV the length √(ħ/2mω) is 9.5 Å. The polaron is bound by 163 meV, and its mass is 0.91. The bands' mixing, which is left out, would make the polaron heavier. By direction and band, the masses run from about 0.37 to 2.4 or more, so one mass stands for them only roughly.", "Holes, at R: the conductivity mass is 1.9, and α uses ⟨√m⟩² = 1.9, over 3 bands. Summed over the polar modes, α is 4.01, and with a mean phonon of 69 meV the length √(ħ/2mω) is 5.4 Å. The polaron is bound by 295 meV, and its mass is 5.4. The bands' mixing, which is left out, would make the polaron heavier. By direction and band, the masses run from about 0.89 to 15 or more, so one mass stands for them only roughly. So heavy a carrier, with so short a length, may really be a small polaron, which this model doesn't describe."]}, "run_times": {"this_property": ["r²SCAN DFPT Γ-point phonons, permittivity and Born charges with their ground state (5 atoms, 128 k-points, 128-point k-mesh for the field's response in a reduced basis): 59 s on 4 vCPUs (Intel Xeon).", "r²SCAN single point with band energies, 2 runs (5 atoms, 128 k-points, bands at 49 k-points): 2 s each on 4 vCPUs (Intel Xeon).", "Together these used 4.2 vCPU-minutes."]}}